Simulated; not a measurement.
{"formula": "AgSO3F", "space_group": "P2_1", "property": "point defect", "of": {"defect": "F vacancy", "site": ["F", "2a", 0.2396, 0.7582, 0.6177]}, "method": {"name": "HSE06 supercell at one k-point, with the atoms held where r²SCAN left them after a search in PBEsol, and corrected for its size", "program": "VASP 6.6.1, with our DFT code for the band gap and the permittivities, and pydefect 0.10.1 for the correction", "known_error": "Seven anion vacancies' levels were 0.5 eV from measured ones on average; it binds localised holes less deeply than our study in r²SCAN, by up to 2 eV in the widest gaps."}, "notes": ["Only the nearest neighbours are listed, so longer bonds may be left out.", "The remaining notes are on the crystal's structure and ground state.", "r²SCAN puts Cu's and Ag's filled d levels too high, so such a compound's gap is typically 0.8 to 1.5 eV too narrow, and can close."], "caution": "Some of these results are doubtful; see the notes after them.", "structure": {"cell": {"a": 5.402, "b": 8.205, "c": 7.57, "beta": 94.94}, "sites": [["Ag", "2a", 0.2074, 0, 0.1942], ["Ag", "2a", 0.2076, 0.5253, 0.2227], ["S", "2a", 0.2742, 0.2844, 0.6511], ["S", "2a", 0.3231, 0.7619, 0.8228], ["O", "2a", 0.0593, 0.2676, 0.7523], ["O", "2a", 0.2156, 0.6151, 0.8896], ["O", "2a", 0.2201, 0.9144, 0.8791], ["O", "2a", 0.2632, 0.4164, 0.5261], ["O", "2a", 0.4067, 0.2599, 0.1705], ["O", "2a", 0.488, 0.7646, 0.2457], ["F", "2a", 0.2396, 0.7582, 0.6177], ["F", "2a", 0.2587, 0.1233, 0.5315]], "relaxed_in": "r²SCAN", "starting_structure": "a calculated one from the Materials Project"}, "values": {"host_band_gap_eV": 4.39, "stable_charges": [1, 0, -1], "transition_levels": [{"charges": "+1/0", "above_valence_band_eV": 1.74, "below_conduction_band_eV": 2.66}, {"charges": "0/-1", "above_valence_band_eV": 1.76, "below_conduction_band_eV": 2.63}]}, "ground_state": {"method": "r²SCAN", "program": "our DFT code", "energy_above_hull_meV_per_atom": 0, "magnetic_order": "none"}, "notes_on_the_results": {"notes": ["Charges from +1 to −1 were calculated, in a supercell of 72 atoms whose images lie 9.7 Å apart. There, at one mean-value k-point, away from Γ, VASP relaxed eight defect structures with PBEsol, and then, with r²SCAN, the best at each charge that the defect held. A relaxation stops, often at its first step in the second functional, once it is predicted to gain under 4 meV more in the first or 8 meV in the second, and that gain is counted. One that runs out of steps may have up to 50 meV left. The size correction (after Kumagai and Oba) uses a static permittivity of 5.6 to 6.3 by axis. Of two sites it is on the one that is lowest at a charge of +1, by 0.06 eV in PBEsol. Its other charges were started only there, and on another site its levels may differ.", "VASP then ran HSE06 on four of the defect's structures and on the perfect cell, with the atoms held. Those are the states that were stable in r²SCAN or might become so, and the hybrid hasn't tested any other charge. The valence-band top is the perfect cell's highest level, moved by r²SCAN's step from its k-point to the true top, and the gap of 4.4 eV is HSE06's by our DFT code.", "As the Fermi level rises through the gap, the defect's charge goes from +1 to 0, then −1. (+1/0) lies 1.74 eV above the valence-band top and 2.66 eV below the conduction-band bottom. (0/−1) lies 1.76 eV above the valence-band top and 2.63 eV below the conduction-band bottom.", "Counting from the valence-band top, the study from r²SCAN's energies, in the same gap, has (+1/0) unsettled at 1.16 eV; (0/−1) at 2.03 eV. That study's energy at a charge of 0 isn't plain r²SCAN's, whose self-interaction tends to spread a carrier. The trapped hole's energy is taken from its orbital, as calculated in the same structure without that carrier.", "At a charge of +1, one S atom nearby moves 1.0 Å away from the site, and then has 3 O at 1.43 Å. At a charge of 0, with one unpaired electron and 93% of the atoms' spin on one Ag, three O and one S, one O atom nearby moves 1.2 Å towards the site, and then has 1 S at 1.47 Å. At a charge of −1, one O atom nearby moves 1.6 Å towards the site, and then has 1 S at 1.50 Å.", "At a charge of 0, HSE06 leaves a force of 1.5 eV/Å, net of any in the perfect cell, on an atom, so that state might gain up to some tenths of an eV by relaxing. With self-interaction taken out, the study in r²SCAN traps a hole 2.03 eV from the valence-band top, at a charge of 0. Methods can differ by half an eV or more on such a carrier, even on one structure.", "The charge 0 is stable by only 0.01 eV, which is within this method's error, so it may not be stable at all. In the study in r²SCAN, the last hole at a charge of +1 is bound hardly more deeply, if at all, than one that traps itself in the perfect crystal, which gains 1.04 eV with its self-interaction avoided. So it may belong or pass to the host, and that charge may not be stable. HSE06 often makes so wide a gap too narrow, by a few tenths of an eV or, in the widest, by over 2 eV, so levels may lie further from one edge or both than is given, and one just inside the true gap may be missed."]}, "run_times": {"this_property": ["Our DFT code, r²SCAN single point (24 atoms, 36 k-points): 24 s on 4 vCPUs (Intel Xeon 6975P-C).", "Our DFT code, HSE06 single point with band energies (24 atoms, 36 k-points, bands at 1 k-point): 2.5 min on 16 vCPUs (AMD EPYC).", "Our DFT code, r²SCAN single point with band energies (24 atoms, 60 k-points, bands at 4 k-points): 18 s on 4 vCPUs (AMD EPYC 9R45).", "Our DFT code, r²SCAN DFPT Γ-point phonons, permittivity and Born charges with their ground state (24 atoms, 36 k-points, further k-points of its own for the field's response): 7 s on one H100 GPU.", "pydefect, finite-size charge corrections, 13 runs: 2 to 3 s each on 4 vCPUs, summing to 30 s.", "Its runs, timed or not, include those on the perfect crystal, and the semilocal search for the defect's structures."]}}